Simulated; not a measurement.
{"formula": "Ba2NF", "space_group": "R-3m", "property": "dielectric response", "method": {"name": "r²SCAN perturbation theory, at 0 K", "program": "dft", "known_error": "In our tests against measurements, in r²SCAN, electronic permittivities of main-group and closed-shell compounds were typically 4% too high (65 crystals)."}, "notes": ["In our tests on crystals that have gaps under 1.5 eV and no Pb or Bi, the electronic permittivity was up to 40% off.", "The indices and the reflectance, at normal incidence, hold well below the gap and above the vibrations, and the polarisability is by Clausius and Mossotti's relation. A single permittivity is a mean over directions, and the single index and the reflectance follow from the mean electronic permittivity. The principal indices are listed lowest first, and the birefringence is their spread.", "Tensors have x along a and y in the plane of a and b, and a Born tensor is that of the atom at its site's listed position, with a row for each direction of the field.", "The listed frequencies are harmonic, at Γ and transverse, with each degenerate set given once. Stability away from Γ wasn't calculated.", "The remaining notes are on the crystal's structure and ground state.", "The gap in r²SCAN is typically 20 to 30% too narrow, by our tests."], "caution": "Some of these results are doubtful; see the notes after them.", "values": {"static_permittivity": null, "electronic_permittivity": 4.82, "ionic_permittivity": null, "refractive_index": 2.19, "principal_refractive_indices": [2.044, 2.266, 2.266], "birefringence": 0.223, "reflectance_below_the_gap": 0.14, "electronic_polarisability_Å3_per_formula_unit": 12.3, "static_permittivity_tensor": null, "electronic_permittivity_tensor": [[5.14, 0, 0], [0, 5.14, 0], [0, 0, 4.18]], "born_charges_e": [{"site": "Ba", "mean": 2.59, "tensor": [[2.82, 0, 0], [0, 2.82, 0], [0, 0, 2.15]]}, {"site": "N", "mean": -3.39, "tensor": [[-4.0, 0, 0], [0, -4.0, 0], [0, 0, -2.16]]}, {"site": "F", "mean": -1.8, "tensor": [[-1.63, 0, 0], [0, -1.63, 0], [0, 0, -2.14]]}], "infrared_active_frequencies_cm-1": [53, 122, 177, 390], "permittivity_that_each_adds": null, "other_optical_frequencies_cm-1": [62, 153], "highest_polar_longitudinal_frequency_cm-1": 436}, "structure": {"cell": {"a": 3.995, "c": 19.915}, "sites": [["Ba", "6c", 0, 0, 0.2578], ["N", "3a", 0, 0, 0], ["F", "3b", 0, 0, 0.5]], "relaxed_in": "r²SCAN", "starting_structure": "a calculated one from the Materials Project"}, "ground_state": {"method": "r²SCAN", "program": "dft", "energy_above_hull_meV_per_atom": 0, "magnetic_order": "none"}, "notes_on_the_results": {"notes": ["The static permittivity is too unsure to count as a result. It rests on a polar vibration so soft, at 53 cm⁻¹, that a small error in the forces would change it by more than a fifth. As calculated, the static permittivity would be 204 in the plane of a and b and 21.0 along c, with a mean of 143. The polar vibrations' mean frequency, weighted by what each adds and taken over inverse squares, is only roughly 55 cm⁻¹.", "The lowest optical vibration's kinetic energy is 55% F, 34% N and 11% Ba, and the highest one's 90% N.", "The structure's symmetry forbids piezoelectricity.", "The remaining notes are on the crystal's structure and ground state.", "Learned potentials relaxed some other structures of this formula and put them higher, and DFT didn't calculate them, so one may still be lower."]}, "run_times": {"this_property": ["r²SCAN DFPT Γ-point phonons, permittivity and Born charges with their ground state (4 atoms, 256 k-points, 256-point k-mesh for the field's response in a reduced basis): 51 s on 16 vCPUs (Intel Xeon)."]}}